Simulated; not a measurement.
{"formula": "Rb2AgBi", "space_group": "Cmcm", "property": "refractive index and optical absorption", "method": {"name": "r²SCAN with spin–orbit coupling, by independent particles, with the shift that would give HSE06's gap without the coupling, and without excitons, local fields or phonons", "program": "dft", "known_error": "In our tests it missed 15 measured gaps of compounds of Tl, Pb or Bi by 0.4 eV on average, mostly too low, and eight refractive indices were 4% too high."}, "notes": ["Each transition is smeared by 0.1 eV, which limits how well an onset is placed.", "The remaining notes are on the crystal's structure and ground state.", "The gap in r²SCAN+rVV10 is typically 20 to 30% too narrow, by our tests.", "With spin–orbit coupling a gap in r²SCAN+rVV10 is usually too narrow, so it needn't be nearer the real one than the gap without."], "caution": "Some of these results are doubtful; see the notes after them.", "values": {"refractive_index_at_long_wavelengths": 2.81, "electronic_permittivity": 7.88, "refractive_index_at_589_nm": 3.79, "refractive_index_at_589_nm_by_polarisation": {"along a": 2.87, "along b": 4.49, "along c": 3.85}, "birefringence_at_long_wavelengths": 0.537, "birefringence_at_589_nm": 1.617, "abbe_number": null, "onset_of_direct_absorption_at_1_per_μm_eV": 1.46, "onset_above_band_gap_eV": 0.39, "onset_of_direct_absorption_at_10_per_μm_eV": 1.87, "direct_absorption_at_589_nm_per_μm": 28, "efficiency_of_an_ideal_solar_cell_0.5_μm_thick_by_direct_absorption_percent": 22.3}, "structure": {"cell": {"a": 11.047, "b": 8.486, "c": 6.56}, "sites": [["Rb", "8g", 0.1706, 0.3453, 0.25], ["Ag", "4a", 0, 0, 0], ["Bi", "4c", 0, 0.7367, 0.25]], "relaxed_in": "r²SCAN+rVV10", "starting_structure": "a calculated one, made by putting other elements into a structure from the Materials Project or the Crystallography Open Database and relaxing it with the learned potential PET-OMat"}, "ground_state": {"method": "r²SCAN+rVV10", "program": "dft", "energy_above_hull_meV_per_atom": 0, "magnetic_order": "none"}, "notes_on_the_results": {"notes": ["Every transition is moved up by 0.17 eV, which without the coupling would make the least direct gap 1.42 eV, as in HSE06. The coupling narrows r²SCAN's least direct gap by 0.08 eV, to 1.16 eV, which the shift makes 1.33 eV. It narrows r²SCAN's band gap by 0.26 eV, and the same change turns the 1.33 eV in HSE06 into 1.07 eV.", "The absorption at 589 nm is rough: near that height above the edge, a sum on this k-mesh without the coupling is up to 40% off the converged absorption. The absorption that is given below without the coupling is the converged one.", "Some polarisation reaches 1 per μm at 1.43 eV, and at 1.52 eV all of them do, a spread of 0.09 eV. By axis, it is first reached at 1.52 eV along a, 1.43 eV along b and 1.44 eV along c.", "Up to 8 eV, the mean ε₂, smoothed by 0.1 eV, has peaks of 12 at 2.5 eV and 5.9 at 4.5 eV.", "Light of 589 nm lies above the direct gap, so the index there is the real part of a complex one, which we haven't tested and which can change fast with the wavelength. The mean index doesn't rise from 656 nm to 486, where it is 3.97 and 3.14, so it has no Abbe number.", "Sunlight (AM1.5G) offers 44.7 mA/cm² above the band gap of 1.07 eV, of which a film 500 nm thick on a mirror, with no reflection at its front, absorbs 31.3 by direct transitions. With only the radiative loss of a perfect absorber with that gap, a film's efficiency would be 22.3%.", "Without the coupling, by the same functional and shift, absorption would reach 1 per μm at 1.80 eV, which is 0.47 eV above its band gap of 1.33 eV; at 589 nm the absorption would be 5.8 per μm and the index 4.05; a film's efficiency would be 19.2%."]}, "run_times": {"this_property": ["r²SCAN single point, 2 runs (8 atoms): 6 s (36 k-points) and 19 s (144 k-points) on 4 vCPUs.", "r²SCAN single point with band energies, 3 runs (8 atoms, 36 k-points): from 9 s (bands at 18 k-points) to 16 s (bands at 55 k-points) on 4 vCPUs (Intel Xeon), summing to 38 s.", "HSE06 single point with band energies (8 atoms, 60 k-points, bands at 4 k-points): 14 s on 16 vCPUs (AMD EPYC 9R45).", "r²SCAN+SOC single point with band energies (8 atoms, 36 k-points, with a search for the band edges over many further k-points): 11 s on 16 vCPUs (Intel Xeon).", "r²SCAN+SOC single point with independent-particle optics (8 atoms, 105 k-points, 2,835-point k-mesh for the optics, 208 bands): 6.3 min on 16 vCPUs (AMD EPYC).", "r²SCAN single point with independent-particle optics (8 atoms, 105 k-points, 2,835-point k-mesh for the optics, 104 bands): 69 s on 16 vCPUs (AMD EPYC).", "r²SCAN single point with independent-particle optics (8 atoms, 72 k-points, 36-point k-mesh for the optics, 104 bands, k·p interpolation between the k-points): 37 s on 4 vCPUs (Intel Xeon).", "Together these used 2.2 vCPU-hours."]}}